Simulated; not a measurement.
{"formula": "MgZnO2", "space_group": "P3m1", "property": "point defect", "of": {"defect": "Al on Zn's site"}, "method": {"name": "r²SCAN supercell at one k-point, searched from several starting structures in PBEsol, relaxed in VASP, given its energies by single points in our DFT code, corrected for its size, and set against HSE06's band edges", "program": "VASP 6.6.1 for the supercells' structures, with our DFT code for their energies, our DFT code for the band edges and the permittivity, and pydefect 0.10.1 for the correction", "known_error": "Twenty donors' levels were 0.15 eV from measured ones on average, but the seven deeper than 0.1 eV were 0.4 off and the worst 1.4; formation energies were 0.5 eV off for Schottky and Frenkel pairs, nearly all in halides, and a like calculation of neutral oxygen vacancies was 0.8 eV off. All those tests but the oxygen vacancies' had VASP's energies for the supercells, and not our DFT code's. The cells weren't relaxed again in our DFT code, which would usually change the energies only slightly."}, "notes": ["Charges from +1 to −1 were calculated, in a supercell of 72 atoms whose images lie 9.8 Å apart. There, at one mean-value k-point, away from Γ, VASP relaxed seven defect structures with PBEsol, and then, with r²SCAN, the best at each charge that the defect held. A relaxation stops, often at its first step in the second functional, once it is predicted to gain under 4 meV more in the first or 8 meV in the second, and that gain is counted. One that runs out of steps may have up to 50 meV left. The size correction (after Kumagai and Oba) uses a static permittivity of 7.0 to 7.5 by axis.", "The remaining notes are on the crystal's structure and ground state.", "The gap of an oxide of Zn, Cd, In or tetravalent Sn in r²SCAN is often half the real one."], "caution": "Some of these results are doubtful; see the notes after them.", "values": {"host_band_gap_eV": 3.54, "stable_charges": [1, 0], "further_charges_may_be_stable": true, "transition_levels": [{"charges": "+1/0", "above_valence_band_eV": 3.46, "below_conduction_band_eV": 0.08, "kind": "shallow donor"}], "formation_energy_with_fermi_level_at_valence_band_top_eV": {"+1": -2.55, "0": 0.91}, "formation_energy_with_fermi_level_in_mid_gap_eV": -0.78, "growth_for_these_energies": {"favours_the_defect": "most", "chemical_potentials_from_elements_at_0_K_eV": {"Al": -3.59, "Zn": 0.0}, "in_equilibrium_with": ["the phases into which the crystal would decompose, in its place", "elemental Zn", "solid MgO from the Materials Project", "solid ZnAl₂O₄ from the Materials Project"]}}, "structure": {"cell": {"a": 3.261, "c": 5.128}, "sites": [["Mg", "1a", 0, 0, 0], ["Zn", "1b", "1/3", "2/3", 0.4939], ["O", "1a", 0, 0, 0.6131], ["O", "1b", "1/3", "2/3", 0.1078]], "relaxed_in": "r²SCAN", "starting_structure": "a calculated one from the Materials Project"}, "ground_state": {"method": "r²SCAN", "program": "our DFT code", "energy_above_hull_meV_per_atom": 53, "magnetic_order": "none"}, "notes_on_the_results": {"notes": ["Aligned by the mean electrostatic potential, HSE06's valence-band top lies 0.92 eV below r²SCAN's, and its conduction-band bottom 0.30 eV above r²SCAN's, whose gap is 2.31 eV with the supercell's settings. Unless it is said below, a deep level stays put while those edges move, so its depth changes by that edge's shift.", "The formation energies and levels are from single points in our DFT code with r²SCAN, at the same k-point, on the structures that VASP relaxed: the perfect cell's and the defect's at a charge of +1. The elements' energies are our DFT code's too, as the chemical potentials are. The structures, the spins, the orbitals that decide which states count and the band masses are VASP's. So are r²SCAN's own gap and band edges above.", "The level (+1/0) is shallow: no deeper state of its electron was found by a search that began in PBEsol, and a hydrogen-like model with a calculated band mass of 0.29 free-electron masses binds it by roughly 0.076 eV.", "At a charge of +1, it has 4 O at 1.79 Å, where Zn had 4 O at 1.98 Å.", "These energies put the crystal 53 meV per atom above its competing phases of other formulas, so it is taken as level with them, which narrows the chemical potentials' range or fixes them.", "At a charge of −1 the extra electrons spread widely from each of the search's usual starting structures that settled in PBEsol, whose conduction band lies too low. So three distorted starting structures were relaxed again at a k-point where that band lies 1.31 eV higher. None gave a settled structure with those electrons localised in the gap. A DX centre isn't ruled out.", "O₂ is taken as no richer than at 1000 K and 1 bar, and all else is at 0 K. With the Fermi level less than 2.55 eV above the valence-band top its energy is below zero, so it would form until it had pushed the Fermi level back. No growth is in equilibrium with so unstable a crystal. Its own atoms' chemical potentials are on average 0.05 eV higher than those that are used, and one element's may be several times that, which would shift the formation energies, but not the levels.", "Only the nearest neighbours are listed, so longer bonds may be left out. HSE06 often makes so wide a gap too narrow, by a few tenths of an eV or, in the widest, by over 2 eV, so levels may lie further from one edge or both than is given, and one just inside the true gap may be missed. The edges' error also passes into the formation energies of charged states, and of those with a shallow or localised carrier.", "Another form of this crystal is 3 meV per atom lower, so this one may be unstable to a distortion that this supercell can't hold."]}, "run_times": {"this_property": ["Our DFT code, r²SCAN single point, 3 runs: from 5 s (4 atoms, 240 k-points) to 23 s (72 atoms, 1 k-point) on 4 vCPUs, summing to 48 s.", "Our DFT code, HSE06 single point (4 atoms, 240 k-points): 8 s on 16 vCPUs (AMD EPYC).", "Our DFT code, r²SCAN single point with band energies (4 atoms, 450 k-points, bands at 4 k-points): 6 s on 4 vCPUs (AMD EPYC).", "Our DFT code, r²SCAN DFPT Γ-point phonons, permittivity and Born charges with their ground state (4 atoms, 384 k-points, further k-points of its own for the field's response): 30 s on 4 vCPUs (Intel Xeon Platinum 8488C).", "pydefect, finite-size charge corrections, 6 runs: 2 to 3 s each on 4 vCPUs (AMD EPYC), summing to 13 s.", "Its runs, timed or not, include those on the perfect crystal, and any on an element, but not those behind its hull of competing phases."]}}